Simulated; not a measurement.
{"formula": "HoPd3S4", "space_group": "Pm-3n", "property": "electric field gradients and quadrupole couplings", "method": {"name": "r²SCAN", "program": "our DFT code", "known_error": "In our tests on 74 crystals, 83 quadrupole couplings of various elements lay typically 10% from the measured ones, and within 25% four times in five, though small ones can be far off."}, "notes": ["The gradients are for atoms at rest. Vzz is the tensor's principal value of largest size. A coupling is the size of eQVzz/h, for the isotope's tabulated quadrupole moment Q (Stone, IAEA, INDC(NDS)-0833, 2021).", "In our tests on five metals of lanthanides with 4f in the core, each relaxed in both codes, our DFT code's and VASP's gradients at atoms other than the lanthanide and Pt differed by up to a quarter, and small ones and their asymmetries by more.", "Any hyperfine field from the 4f moments of Ho is left out.", "The remaining notes are on the crystal's structure and ground state.", "Ho is calculated as trivalent, with its 4f electrons held in the core, so their moment and levels are left out. Its PAW file is pslibrary's, regenerated with an added f projector that was set by agreement with VASP."], "values": {"sites": {"Ho": {"Vzz_1e21_V_per_m2": 0.0}, "Pd": {"Vzz_1e21_V_per_m2": null}, "S": {"Vzz_1e21_V_per_m2": -10.1, "asymmetry": 0.0, "Vzz_axis": "along ⟨111⟩", "isotope": "33S", "quadrupole_coupling_size_MHz": 16.9, "highest_NQR_line_MHz": 8.45}}}, "structure": {"cell": {"a": 6.658}, "sites": [["Ho", "2a", 0, 0, 0], ["Pd", "6c", 0.25, 0, 0.5], ["S", "8e", 0.25, 0.25, 0.25]], "relaxed_in": "r²SCAN", "starting_structure": "a calculated one from the Materials Project"}, "ground_state": {"method": "r²SCAN", "program": "our DFT code", "energy_above_hull_meV_per_atom": 9, "magnetic_order_without_4f_moments": "none"}, "notes_on_the_results": {"notes": ["In 10²¹ V/m², Vzz comes out as +0.32 (asymmetry 0.00) at Pd. That isn't given as a value, since it's what is left of large parts that cancel, on which our codes have disagreed.", "Among the atoms of S, Vzz lies along 4 different directions.", "By Löwdin's projections, S's p orbital along the axis of Vzz holds 1.67 electrons, and the two across it 1.46 each on average. These counts move charge from anions to cations, so they compare only between sites with like neighbours, and to about 0.03 electron. In our tests such counts followed large changes of a gradient, but not always those of about 10%."]}, "run_times": {"this_property": ["Our DFT code, r²SCAN single point with electric field gradients (16 atoms, 686 k-points): 11 s on 16 vCPUs (AMD EPYC).", "Our DFT code, r²SCAN single point with electric field gradients (16 atoms, 500 k-points): 13 s on 4 vCPUs (AMD EPYC).", "Our DFT code, r²SCAN single point (16 atoms, 500 k-points): 23 s on 4 vCPUs (AMD EPYC).", "Together these used 5.3 vCPU-minutes."]}}